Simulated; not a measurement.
{"formula": "Y4Ni3C5", "space_group": "C2/m", "property": "Bader charges", "method": {"name": "r²SCAN, with Bader's analysis of the density", "program": "our DFT code", "known_error": "In our tests on over 100 crystals, our DFT code's and VASP's mean charges of an element differed by 0.01 e in the median, and by about 0.3 e at most, in perchlorates, where our DFT code's match a calculation with all the electrons."}, "notes": ["Sites are numbered by element in the order of the structure's list, and are given only where an element's atoms differ by 0.05 e or more.", "A Bader charge is not an oxidation state: in a salt it's usually smaller, and in an alloy it also counts how the atoms share the space.", "Our own script averages the atoms' charges, and gives any maximum of the density on a bond between two like atoms of a non-metal or metalloid to those atoms.", "Electrons between the atoms, as in an electride, count as an atom's unless the density has a maximum there."], "structure": {"cell": {"a": 11.337, "b": 3.668, "c": 9.235, "beta": 114.14}, "sites": [["Y", "4i", 0.1053, 0, 0.4086], ["Y", "4i", 0.2588, 0, 0.8305], ["Ni", "2a", 0, 0, 0], ["Ni", "4i", 0.4499, 0, 0.1646], ["C", "2b", 0, 0.5, 0], ["C", "4i", 0.3014, 0, 0.3805], ["C", "4i", 0.3961, 0, 0.3269]], "relaxed_in": "r²SCAN", "starting_structure": "a calculated one from the Alexandria database"}, "values": {"mean_charges_e": {"Y": 1.73, "Ni": -0.29, "C": -1.21}, "charges_of_unlike_sites_e": {"Ni1": -0.08, "Ni2": -0.39, "C1": -1.34, "C2": -1.27, "C3": -1.09}, "mean_basin_volumes_Å3": {"Y": 15.2, "Ni": 16.6, "C": 12.9}}, "ground_state": {"method": "r²SCAN", "program": "our DFT code", "energy_above_hull_meV_per_atom": 48, "magnetic_order": "none"}, "run_times": {"this_property": ["Our DFT code, r²SCAN single point with Bader charges (12 atoms, 525 k-points): 16 s on 16 vCPUs (AMD EPYC)."]}}